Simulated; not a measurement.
{"material": "amorphous Hf₀.₆Si₀.₄O₂ on monolayer WSe₂", "family": "amorphous insulators on monolayer channels", "design": {"channel": "WSe2", "host": "Hf", "guest": "Si", "share": 0.4, "nitrogen": 0}, "what": "one cell of amorphous Hf₀.₆Si₀.₄O₂", "formula": "Hf21O70Si14", "method": "Quenched from the melt with the learned potential PET-MAD, which also gave the vibrations, and relaxed with its cell in r²SCAN (our DFT code). The gap with vibrations is from one snapshot, so its difference from the gap at rest is noisy. A gap is at Γ. It passes over one filled level for every 20 anions, and up to as many empty ones that are spread over fewer than ten atoms. The optical permittivity is from r²SCAN in VASP.", "check_against_measurements": {"summary": "This method failed its check, against 20 barriers for holes by photoemission on MoS₂ and WS₂ of one or more layers. A change of insulator was 1.31 eV off (root mean square), where 0.5 was allowed and predicting no change gives 1.28. The values were 1.0 eV off, and the worst, one each of TiO₂ and ZnO, 2.5 eV. Three changes of channel on silica were 0.95 eV off, against 0.57. Six conduction edges by internal photoemission were from 0.4 eV too low to 1.4 eV too high. These figures are from before hydrogen was tethered to the anions in the melt. The channel's gap, which the barrier for electrons subtracts, is unchecked, as are the density, the permittivity and the bonds.", "properties": {}}, "caveats": ["By our own rule, a cell is partly crystallised if its cations' strongest Bragg peak is over half a perfect crystal's. Glassy ones have 0.15 to 0.4 of it, and some lie between.", "The hybrid's gaps of these glasses can miss those of real films by about 2 eV either way. Silica's is 9.9 eV against a measured 8.9 (Afanas'ev and Stesmans, 2000)."], "quench_ps": 13.8, "partly_crystallised": false, "density_g_cm3": 5.82, "optical_permittivity_zz": 3.132, "gap_ev": {"r2scan": 4.897, "hse06": 6.076, "dielectric_dependent_pbe0": 7.546, "dielectric_dependent_pbe0_with_vibrations": 7.311}, "cations": {"Hf": {"anions_around": 5.81, "median_bond_angstrom": 2.072}, "Si": {"anions_around": 4.0, "median_bond_angstrom": 1.624}}, "largest_force_left_ev_angstrom": 0.029, "structure_from_learned_potential": {"lattice_angstrom": [[11.49, 0.0, 0.0], [0.0, 11.49, 0.0], [0.0, 0.0, 11.49]], "sites_fractional": [["O", 0.2058, 0.0344, 0.553], ["Hf", 0.3214, 0.7246, 0.1456], ["Hf", 0.7139, 0.5354, 0.3073], ["O", 0.9879, 0.7002, 0.325], ["Hf", 0.0859, 0.082, 0.4143], ["O", 0.9347, 0.1744, 0.9916], ["O", 0.7543, 0.1403, 0.7116], ["Hf", 0.5686, 0.0583, 0.104], ["O", 0.7407, 0.2699, 0.9128], ["O", 0.4482, 0.9365, 0.623], ["Hf", 0.1476, 0.1494, 0.6799], ["O", 0.9446, 0.114, 0.2995], ["O", 0.421, 0.7549, 0.468], ["Hf", 0.317, 0.0689, 0.9424], ["O", 0.8685, 0.8735, 0.9002], ["O", 0.8443, 0.756, 0.4839], ["O", 0.025, 0.3107, 0.167], ["O", 0.6726, 0.4894, 0.9382], ["O", 0.2712, 0.4088, 0.4708], ["Hf", 0.6978, 0.8782, 0.9197], ["O", 0.6886, 0.7024, 0.9342], ["O", 0.7903, 0.6947, 0.7127], ["Hf", 0.7787, 0.069, 0.3416], ["O", 0.6387, 0.2087, 0.1361], ["O", 0.2711, 0.1361, 0.7958], ["O", 0.1665, 0.3169, 0.6555], ["O", 0.0279, 0.6932, 0.6356], ["Si", 0.1842, 0.3758, 0.3633], ["O", 0.623, 0.4584, 0.1821], ["O", 0.7503, 0.6696, 0.1691], ["O", 0.0943, 0.4893, 0.3512], ["Si", 0.3718, 0.4848, 0.9932], ["Si", 0.2576, 0.4137, 0.6104], ["Si", 0.925, 0.8155, 0.3816], ["O", 0.0873, 0.8657, 0.8516], ["O", 0.1759, 0.0728, 0.2485], ["O", 0.9676, 0.3781, 0.8875], ["O", 0.5908, 0.4828, 0.6908], ["Si", 0.4877, 0.6897, 0.3666], ["O", 0.3296, 0.9573, 0.3614], ["Hf", 0.6652, 0.8158, 0.2318], ["O", 0.8814, 0.8827, 0.6712], ["O", 0.7974, 0.0103, 0.4936], ["O", 0.4892, 0.1117, 0.9494], ["O", 0.5012, 0.3057, 0.3415], ["O", 0.1279, 0.2518, 0.391], ["Si", 0.9399, 0.4187, 0.168], ["Hf", 0.3217, 0.8891, 0.5215], ["O", 0.02, 0.9132, 0.4171], ["O", 0.4486, 0.3689, 0.0448], ["Si", 0.297, 0.9972, 0.2299], ["Hf", 0.0732, 0.51, 0.9367], ["O", 0.0022, 0.1429, 0.5552], ["O", 0.1973, 0.6606, 0.2375], ["Si", 0.7891, 0.7898, 0.6081], ["Si", 0.6079, 0.306, 0.4337], ["O", 0.1738, 0.6821, 0.4593], ["Hf", 0.998, 0.9997, 0.9323], ["O", 0.3911, 0.5582, 0.1144], ["O", 0.7032, 0.2107, 0.395], ["Si", 0.8752, 0.2948, 0.9538], ["Si", 0.1102, 0.6306, 0.342], ["O", 0.8656, 0.4635, 0.2761], ["O", 0.0084, 0.086, 0.7716], ["O", 0.5392, 0.2794, 0.7906], ["Si", 0.1591, 0.6664, 0.5992], ["Hf", 0.0399, 0.1337, 0.146], ["O", 0.6686, 0.4344, 0.4321], ["O", 0.2701, 0.889, 0.1457], ["Hf", 0.7908, 0.5872, 0.0185], ["O", 0.4772, 0.7632, 0.2417], ["O", 0.5209, 0.7509, 0.7558], ["Hf", 0.6358, 0.1422, 0.8321], ["Hf", 0.4295, 0.4229, 0.2405], ["O", 0.3936, 0.069, 0.1521], ["Hf", 0.9566, 0.7411, 0.7875], ["Hf", 0.5868, 0.5979, 0.8154], ["Hf", 0.2388, 0.7814, 0.8397], ["O", 0.6367, 0.9921, 0.2615], ["O", 0.5597, 0.2862, 0.5649], ["O", 0.9674, 0.9855, 0.0985], ["O", 0.9128, 0.6185, 0.9051], ["Hf", 0.6256, 0.3498, 0.0422], ["O", 0.2364, 0.4554, 0.9653], ["O", 0.2674, 0.3752, 0.2494], ["Si", 0.5541, 0.8674, 0.6837], ["O", 0.657, 0.8382, 0.5912], ["O", 0.7016, 0.0463, 0.9722], ["O", 0.6125, 0.9552, 0.7832], ["O", 0.113, 0.644, 0.8361], ["Hf", 0.8776, 0.0561, 0.6382], ["O", 0.3353, 0.9151, 0.8818], ["O", 0.8311, 0.3815, 0.0693], ["O", 0.4414, 0.5441, 0.8866], ["O", 0.1507, 0.0833, 0.0052], ["O", 0.3824, 0.3936, 0.6691], ["O", 0.2093, 0.5429, 0.6429], ["O", 0.61, 0.8737, 0.0739], ["Si", 0.5193, 0.3614, 0.6775], ["O", 0.989, 0.5302, 0.0933], ["O", 0.6331, 0.6925, 0.3684], ["O", 0.2792, 0.7043, 0.9839], ["O", 0.4504, 0.5572, 0.3462], ["O", 0.2446, 0.7727, 0.6518], ["O", 0.8241, 0.872, 0.2946]]}, "structure_after_r2scan": {"lattice_angstrom": [[11.013, -0.135, 0.02], [-0.135, 11.445, 0.028], [0.02, 0.028, 11.911]], "sites_fractional": [["O", 0.2098, 0.0209, 0.5554], ["Hf", 0.2999, 0.7204, 0.1406], ["Hf", 0.7256, 0.5445, 0.3025], ["O", 0.9857, 0.6935, 0.3415], ["Hf", 0.101, 0.075, 0.412], ["O", 0.9481, 0.1861, 0.9803], ["O", 0.7597, 0.1584, 0.7085], ["Hf", 0.5762, 0.0584, 0.0951], ["O", 0.7436, 0.2771, 0.9104], ["O", 0.426, 0.9134, 0.6286], ["Hf", 0.1537, 0.1292, 0.6789], ["O", 0.9465, 0.106, 0.3024], ["O", 0.4201, 0.7587, 0.4507], ["Hf", 0.3167, 0.0499, 0.9497], ["O", 0.8564, 0.8825, 0.8829], ["O", 0.8326, 0.7497, 0.4885], ["O", 0.0303, 0.3067, 0.1697], ["O", 0.6868, 0.4938, 0.9398], ["O", 0.286, 0.3995, 0.476], ["Hf", 0.6769, 0.8772, 0.9064], ["O", 0.7023, 0.7061, 0.9414], ["O", 0.7764, 0.6893, 0.7166], ["Hf", 0.7741, 0.0686, 0.3478], ["O", 0.6508, 0.2091, 0.1333], ["O", 0.2675, 0.0825, 0.7978], ["O", 0.1919, 0.2949, 0.6596], ["O", 0.0103, 0.6967, 0.6344], ["Si", 0.1899, 0.3757, 0.3747], ["O", 0.6339, 0.4646, 0.1795], ["O", 0.7632, 0.6773, 0.1668], ["O", 0.099, 0.4901, 0.3795], ["Si", 0.3827, 0.4874, 0.9876], ["Si", 0.2622, 0.4088, 0.6092], ["Si", 0.9209, 0.811, 0.3917], ["O", 0.0891, 0.8669, 0.8524], ["O", 0.1738, 0.0801, 0.241], ["O", 0.9743, 0.4004, 0.8895], ["O", 0.6147, 0.4831, 0.6984], ["Si", 0.4831, 0.6942, 0.3498], ["O", 0.2981, 0.9571, 0.364], ["Hf", 0.6681, 0.8194, 0.2198], ["O", 0.8717, 0.8806, 0.6669], ["O", 0.7817, 0.0106, 0.4967], ["O", 0.4839, 0.1232, 0.9543], ["O", 0.5004, 0.313, 0.334], ["O", 0.1332, 0.2481, 0.3967], ["Si", 0.9506, 0.4187, 0.1622], ["Hf", 0.3012, 0.8658, 0.518], ["O", 0.0232, 0.9072, 0.4252], ["O", 0.4567, 0.3746, 0.0435], ["Si", 0.2868, 0.9893, 0.2305], ["Hf", 0.092, 0.5327, 0.9371], ["O", 0.0093, 0.1291, 0.5529], ["O", 0.2082, 0.6588, 0.2646], ["Si", 0.7793, 0.7824, 0.6096], ["Si", 0.6072, 0.3149, 0.4279], ["O", 0.1748, 0.6933, 0.4802], ["Hf", 0.9876, 0.0073, 0.9289], ["O", 0.3874, 0.5646, 0.104], ["O", 0.7008, 0.2141, 0.3953], ["Si", 0.8845, 0.3056, 0.9478], ["Si", 0.1146, 0.6308, 0.3658], ["O", 0.8757, 0.4653, 0.2664], ["O", 0.0021, 0.0799, 0.7676], ["O", 0.53, 0.2767, 0.7722], ["Si", 0.1477, 0.6583, 0.6182], ["Hf", 0.0305, 0.1299, 0.1457], ["O", 0.676, 0.4427, 0.4224], ["O", 0.2416, 0.8792, 0.1571], ["Hf", 0.8059, 0.5952, 0.0253], ["O", 0.4677, 0.7656, 0.2288], ["O", 0.5431, 0.7701, 0.7872], ["Hf", 0.6356, 0.1513, 0.8236], ["Hf", 0.4317, 0.4272, 0.2311], ["O", 0.3953, 0.0477, 0.1518], ["Hf", 0.952, 0.7502, 0.7856], ["Hf", 0.6135, 0.6006, 0.8174], ["Hf", 0.2383, 0.7762, 0.8479], ["O", 0.6404, 0.9939, 0.2503], ["O", 0.5541, 0.3033, 0.555], ["O", 0.9351, 0.9955, 0.0877], ["O", 0.933, 0.6459, 0.9204], ["Hf", 0.6394, 0.3518, 0.0461], ["O", 0.2465, 0.4479, 0.9536], ["O", 0.2629, 0.3848, 0.2565], ["Si", 0.5465, 0.8716, 0.6879], ["O", 0.6423, 0.8283, 0.5945], ["O", 0.6977, 0.047, 0.9571], ["O", 0.6054, 0.9755, 0.7676], ["O", 0.1194, 0.6398, 0.8045], ["Hf", 0.8705, 0.0568, 0.6338], ["O", 0.3504, 0.8842, 0.9286], ["O", 0.8396, 0.3808, 0.0669], ["O", 0.4522, 0.5585, 0.8883], ["O", 0.1476, 0.071, 0.0113], ["O", 0.3916, 0.4268, 0.6683], ["O", 0.1824, 0.5239, 0.6304], ["O", 0.6113, 0.876, 0.0664], ["Si", 0.5259, 0.3717, 0.6712], ["O", 0.0029, 0.5324, 0.0923], ["O", 0.6336, 0.7007, 0.3522], ["O", 0.2114, 0.6847, 0.9946], ["O", 0.4497, 0.5588, 0.3344], ["O", 0.2456, 0.7606, 0.666], ["O", 0.8246, 0.8698, 0.3038]]}, "run_times": ["r²SCAN and HSE06 on the channel in our DFT code, 2 runs (3 to 12 atoms): 24 to 45 s each on 16 vCPUs (AMD EPYC, Intel Xeon).", "melt, quench and vibrations of the glass with PET-MAD, 6 runs (105 atoms): 1,187 to 1,259 s each on 4 vCPUs (Intel Xeon).", "r²SCAN relaxation of the glass in our DFT code, 6 runs (105 atoms): 178 to 429 s each on 16 vCPUs (AMD EPYC, Intel Xeon).", "levels of the glass in our DFT code, once with HSE06 and twice with dielectric-dependent PBE0, 6 runs (105 atoms): 356 to 573 s each on 16 vCPUs (AMD EPYC, Intel Xeon).", "melt and quench of the film with PET-MAD, 16 runs (138 atoms): 2,014 to 2,903 s each on 4 vCPUs (AMD EPYC).", "relaxation of the sheet on the film with PET-MAD and D3, 16 runs (174 atoms): 457 to 804 s each on 4 vCPUs (AMD EPYC).", "r²SCAN+rVV10 relaxation of the stack in our DFT code, 16 runs (174 atoms): 129 to 276 s each on 16 vCPUs (AMD EPYC, Intel Xeon)."]}